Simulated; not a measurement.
{"formula": "Ba3Nb2O2(PO4)4", "space_group": "P-1", "property": "point defect", "of": {"defect": "interstitial O"}, "method": {"name": "r²SCAN supercell at one k-point, searched from several starting structures in PBEsol, corrected for its size, and set against HSE06's band edges", "program": "VASP 6.6.1, with our DFT code for the band edges and the permittivity, and pydefect 0.10.1 for the correction", "known_error": "This sort of defect wasn't checked systematically, but donors' levels deeper than 0.1 eV were 0.4 eV from measured ones on average, and anion vacancies' 0.6 eV; formation energies were 0.5 eV off for Schottky and Frenkel pairs, nearly all in halides, and a like calculation of neutral oxygen vacancies was 0.8 eV off."}, "notes": ["Charges from +4 to −2 were calculated, in a supercell of 81 atoms whose images lie 11.1 Å apart. There, at one mean-value k-point, away from Γ, VASP relaxed 24 defect structures with PBEsol, and then, with r²SCAN, the best at each charge that the defect held. A relaxation stops, often at its first step in the second functional, once it is predicted to gain under 4 meV more in the first or 8 meV in the second, and that gain is counted. One that runs out of steps may have up to 50 meV left. The size correction (after Kumagai and Oba) uses a static permittivity of 8.2 to 12.4 by axis.", "The remaining notes are on the crystal's structure and ground state.", "In a wide-gap oxide of Ti, V, Nb, Ta, Mo or W, the gap in r²SCAN is typically 0 to 15% below the measured edge of absorption, by our tests."], "caution": "Some of these results are doubtful; see the notes after them.", "values": {"host_band_gap_eV": 4.89, "stable_charges": [3, 1, 0, -2], "further_charges_may_be_stable": true, "transition_levels": [{"charges": "+3/+1", "above_valence_band_eV": 0.45, "below_conduction_band_eV": 4.45}, {"charges": "+1/0", "above_valence_band_eV": 1.25, "below_conduction_band_eV": 3.64}, {"charges": "0/-2", "above_valence_band_eV": 3.11, "below_conduction_band_eV": 1.78}], "formation_energy_with_fermi_level_at_valence_band_top_eV": {"+4": -0.08, "+3": -0.41, "+2": 0.07, "+1": 0.49, "0": 1.74, "-2": 7.97}, "formation_energy_with_fermi_level_in_mid_gap_eV": 1.74, "growth_for_these_energies": {"favours_the_defect": "most", "chemical_potentials_from_elements_at_0_K_eV": {"O": -1.1}, "in_equilibrium_with": ["O₂ gas at 1000 K and 1 bar"]}, "opposite_growth": {"chemical_potentials_from_elements_at_0_K_eV": {"O": -3.35}, "in_equilibrium_with": ["solid Ba₂P₂O₇ from the Materials Project", "solid NbP from the Materials Project", "solid BaNb₂O₆ from the Materials Project"], "adds_to_formation_energy_eV": 2.25}, "unpaired_electrons": {"+3": 1, "+1": 1, "0": 0, "-2": 0}, "capture_of_a_carrier": {"charge_before": 1, "captures": "electron", "zero_phonon_line_eV": 3.64, "relaxation_energy_eV": 1.6, "mean_phonon_energy_meV": 81, "huang_rhys_factor": null, "classical_barrier_to_nonradiative_capture_eV": 0.65, "emission_peak_if_radiative_eV": 2.04, "emission_width_at_300_K_eV": 0.89}}, "structure": {"cell": {"a": 4.943, "b": 8.986, "c": 9.564, "alpha": 87.42, "beta": 79.97, "gamma": 78.92}, "sites": [["Ba", "1a", 0, 0, 0], ["Ba", "2i", 0.5056, 0.7706, 0.4067], ["Nb", "2i", 0.2339, 0.6162, 0.7714], ["P", "2i", 0.2034, 0.6306, 0.1396], ["P", "2i", 0.3188, 0.1232, 0.2793], ["O", "2i", 0.034, 0.7525, 0.2406], ["O", "2i", 0.0462, 0.1871, 0.2169], ["O", "2i", 0.0652, 0.4902, 0.1396], ["O", "2i", 0.249, 0.0676, 0.4304], ["O", "2i", 0.232, 0.5691, 0.5956], ["O", "2i", 0.2558, 0.6919, 0.9878], ["O", "2i", 0.4677, 0.2608, 0.2865], ["O", "2i", 0.4881, 0.5718, 0.1913], ["O", "2i", 0.4935, 0.0011, 0.1797]], "relaxed_in": "r²SCAN", "starting_structure": "a measured one from the Crystallography Open Database"}, "ground_state": {"method": "r²SCAN", "program": "our DFT code", "energy_above_hull_meV_per_atom": 0, "magnetic_order": "none"}, "notes_on_the_results": {"notes": ["Aligned by the mean electrostatic potential, HSE06's valence-band top lies 0.80 eV below r²SCAN's, and its conduction-band bottom 0.44 eV above r²SCAN's, whose gap is 3.66 eV with the supercell's settings. Unless it is said below, a deep level stays put while those edges move, so its depth changes by that edge's shift.", "The level (+3/+1) takes more than one electron at once, but there the charge +2 lies 0.03 eV higher, so near that a negative U isn't shown. The level (0/−2) takes more than one electron at once (negative U), and there the charge −1 lies 1.13 eV higher.", "At a charge of −2, it has 1 P at 1.50 Å, and one P atom has moved 1.0 Å towards it. At a charge of 0, it has 1 O at 1.48 Å. At a charge of +1, with one unpaired electron and 90% of the atoms' spin on two O, it has 1 O at 1.32 Å. At a charge of +3, with one unpaired electron and 94% of the atoms' spin on three O, it has 2 O at 1.32 to 1.41 Å, and one O atom has moved 0.8 Å towards it.", "At a charge of +4 it or the atoms near it can rearrange, but the best such structure that was found misses being stable by 0.32 eV where it comes nearest: it has 2 O at 1.26 to 1.37 Å, and one O atom has moved 1.4 Å towards it.", "From its element at 0 K, whatever else that would form, it costs 1.10 eV less.", "At a charge of +1 the defect can capture an electron from the conduction-band bottom, which frees 3.64 eV. The atoms then move, by 5.8 amu^½ Å in mass-weighted distance, and give 1.60 eV to phonons, so the emission peaks at 2.04 eV. Of that relaxation, 0.42 eV is the correction for the cell's size, mostly for the ions' polarisation beyond it. The motion and its forces are only those within the cell. By the forces that set off that motion, the phonons' mean energy is 81 meV, and so the Huang–Rhys factor is 20. That makes the band 0.85 eV wide at half its height in the cold, and 0.89 eV at 300 K. The two states' parabolas cross 0.65 eV up, which is the classical barrier to capture without light. Any error in HSE06's gap passes into these energies. Stiff modes rule the phonons' mean energy, and far softer ones the atoms' motion, so that Huang–Rhys factor can't be trusted. The electron is taken from its band's edge, though by this method it first traps itself in this crystal, by 0.99 eV, which would lower the zero-phonon line by as much. In our tests in GaN, this method's emission peaks were 0.15 to 0.9 eV too low.", "With the Fermi level at the valence-band top, the formation energy is 5.99 eV at a charge of −1. By these runs that charge is never stable.", "O₂ is taken as no richer than at 1000 K and 1 bar, and all else is at 0 K. With the Fermi level less than 0.14 eV above the valence-band top, or less than 0.91 eV below the conduction-band bottom, its energy is below zero, so it would form until it had pushed the Fermi level back.", "The size correction reaches 2.3 eV, so the energy at a charge of +4 is less sure. The level (+3/+1) lies inside r²SCAN's own valence band, and would leave the gap if it moved with that edge to HSE06's. By this method, the last hole at a charge of +3 is bound hardly more deeply, if at all, than one that traps itself in the perfect crystal, which gains 1.08 eV with its self-interaction avoided. So it may belong or pass to the host, and that charge may not be stable. Each charge's spin was chosen at a k-point that splits degenerate levels, and in PBEsol unless another came close there, so a higher one may be the true one. Only its likeliest places were calculated, so a lower one may have been missed. Only the nearest neighbours are listed, so longer bonds may be left out. In such a compound of Nb, HSE06's gap may be too wide as well as too narrow, and the levels' depths err with it. The edges' error also passes into the formation energies of charged states, and of those with a shallow or localised carrier."]}, "run_times": {"this_property": ["Our DFT code, r²SCAN single point (27 atoms, 24 k-points): 17 s on 4 vCPUs (AMD EPYC).", "Our DFT code, HSE06 single point with band energies (27 atoms, 16 k-points, bands at 1 k-point): 2.6 min on 16 vCPUs (AMD EPYC).", "Our DFT code, r²SCAN single point with band energies (27 atoms, 54 k-points, bands at 4 k-points): 11 s on 16 vCPUs (AMD EPYC).", "Our DFT code, r²SCAN DFPT Γ-point phonons, permittivity and Born charges with their ground state (27 atoms, 24 k-points, further k-points of its own for the field's response): 68 s on 16 vCPUs (AMD EPYC).", "pydefect, finite-size charge corrections, 27 runs: 2 to 4 s each on 4 vCPUs (AMD EPYC), summing to 66 s.", "Its runs, timed or not, include those on the perfect crystal, and any on an element, but not those behind its hull of competing phases."]}}